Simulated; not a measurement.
{"property": "capture of carriers at a defect's level", "host": "4H-SiC", "formula": "SiC", "space_group": "P6_3mc", "defect": "F on a site of C next to a vacancy of Si", "symbol": "F_C–v_Si", "level": "(0/-1)", "lies_on": "the hexagonal site of C and the quasi-cubic site of Si", "series": ["Capture at the levels of F_C–v_Si in 4H-SiC", "Capture at the (0/-1) level of F_C in 4H-SiC, alone and with a neighbouring defect", "Capture at the (0/-1) level of v_Si in 4H-SiC, alone and with a neighbouring defect"], "method": "Every value is calculated by DFT, and not measured, in our plane-wave PAW DFT code. Each is under its method's name: the screened hybrid HSE06; DD-r²SCAN, which is r²SCAN with a share of 1/ε∞ = 0.151 of unscreened exact exchange; the middle-range hybrid HISS; or plain r²SCAN, whose gap is too narrow. The cell has 160 sites, on r²SCAN's lattice, with a shifted 2×2×2 k-mesh and smooth cutoffs centred on 510 eV (HSE06 and HISS) and 570 eV (DD-r²SCAN and r²SCAN). Each charge's start came from a search of many sites, shapes and spins in r²SCAN and HSE06, on an earlier build. HSE06 relaxed those starts. To find two states that a downhill path joins, one charge's structure is then given the other charge and relaxed. Each method relaxed both states at those spins, and followed each along the line through the minima, with closed shells kept unpolarised. Lower electronic states were searched for at both minima's structures, and not at the other points. The points take a looser SCF tolerance than the default, which moved a test's energy by under 0.2 meV. Where the carrier leaves its orbital on the defect, the difference of the two curves is extended as a straight line. Levels have Kumagai and Oba's correction (Phys. Rev. B 89, 195205), and count from that method's own band edges. The ions beyond the cell are added, as a second vibration that a point charge displaces, to the relaxation energies, Huang–Rhys factors, light, barriers and cross-sections. Cross-sections follow Alkauskas, Yan and Van de Walle (Phys. Rev. B 90, 075202), on each method's anharmonic curves. All take HSE06's electron–phonon coupling with the bands within 26 meV of the edge, uncorrected for the cell's charge, and a point charge's Sommerfeld factor at HSE06's harmonic mean mass. That analysis is by our own code. There is no spin–orbit coupling, dispersion term, vibrational entropy or narrowing of the gap by vibrations.", "lab_check": {"result": "This kind missed most of the marks that were set before it was compared with measurements. Only its levels passed. The figures are HSE06's, mostly for Si, Ge and GaN, and no gate oxide or silicon nitride was checked.", "levels": "Passed in HSE06 and DD-r²SCAN, and missed in the other two. 55 of 57 were found, and missed by 0.13 eV on average (10% of the gap), and by up to 0.67. DD-r²SCAN's missed by 0.13, HISS's by 0.18 and r²SCAN's by 0.28. Differences within a host missed by 0.14 eV, which is 90% of their mean size, though those over 0.2 eV had the right sign in 93% of pairs. The only three in oxides (Ga₂O₃ and ZnO) were all about 0.4 eV too shallow (34 to 71% of their depth). HSE06's gaps of GaN and AlN are 8% too narrow, and the other hybrids' 5 to 16% too wide. Oxides' gaps may be further off.", "relaxation_energies": "Missed. 20 were too large by 0.17 eV on average (53% of the measured mean), as an offset and not a factor, and the other hybrids' were larger still. In GaN about 0.07 eV of that comes from how the measured ones are defined. Changes within a host were good to 28%, and those over 0.1 eV had the right sign in 96% of pairs. Ten phonon energies were 37% too low, largely as they leave out the ions beyond the cell.", "light": "Missed. All 16 energies were too low, by 0.45 eV on average (17%; DD-r²SCAN's missed by 12% and HISS's by 11%) and by up to 1.3 in ZnO, though changes over 0.2 eV within a host all had the right sign. Ten widths in GaN were within 11% on average, but their order was unreliable.", "cross_sections": "Missed badly. 30 of 44 got a value. The 16 that release under three times their relaxation energy were off by a median factor of 10, and by up to 10⁵. The other 14 were off by a median factor of about 6,000, and by up to 10¹⁰ or more, nearly all too low, as were all 7 at attractive centres.", "barriers": "Missed. The cross-sections' own had a value for only 11, which missed by 0.02 eV on average, or as much as their size. Of the 16 classical barriers on the curves, 8 were under 0.1 eV, and the rest were 0.12 to 2.3 eV. So a high barrier or a small cross-section here doesn't show that the real capture is slow."}, "known_error": "A random sample, of 69 levels of 25 defects, was repeated in HSE06 in a cell about twice as large, at one k-point. In gaps over 2 eV the levels moved by 0.3% of the gap on average, the relaxation energies by 1.5% of their mean and the barriers by 5% of theirs. In narrower gaps those were 1.3%, 7% and 27%, the last mostly in a few cases. Cross-sections typically moved under twofold, but at worst by over 10⁵ (in Ge). By the later, fuller set of those repeats, about one in nine distances between the minima, and one in seven Huang–Rhys factors, moved by 10% or more. Searching 26 crossings in all coordinates changed their barriers by about 20% of their mean, and lowered 5 by over 0.1 eV. In a small cell, VASP's HSE06 repeated 172 sums of the two relaxation energies to 0.3% of their mean in the wider gaps, and to 0.5% in the narrower. In one more it ended in another electronic state, and was 55% higher. A barrier that rests on an extended curve is rough. Searching 61 defects again, with three times the random moves, found a lower state at 7 of their 183 stable charges (4%).", "definitions": "Q is the mass-weighted distance along the straight line from the higher charge's minimum (x = 0) to the lower's (x = 1). A charge's relaxation energy is its energy at the other's structure above its own minimum. Its phonon energy is from the cell's curvature along Q about that minimum, and its Huang–Rhys factor counts the phonons in its relaxation. A barrier on the curves is the least classical energy at which the two states meet, with the carrier at its band's edge. Tunnelling or a crossing off the line can make a real activation energy far lower, and a repulsive centre's field adds to it. Marcus's is (released − λ)²/4λ, for the mean relaxation energy λ, where the two are within twofold. A capture is inverted if it releases more than the final charge's relaxation energy. Light's energies are vertical ones, between the level and that band's edge. They're given where they lie in the gap and both charges keep the carrier on the defect, and don't show that it glows. A width is at half height, for a Gaussian. It takes one vibration along the line for all those in the cell, and so is narrower than they would give wherever soft and stiff ones both take part. A cross-section is for direct capture by many phonons alone, into one final structure, and is the coefficient over √(3kT/m), with the density-of-states mass. It leaves out capture through excited or hydrogen-like states, other vibrations, Auger capture and light, so a real one can be far larger. The carrier is taken to be in its band, though many oxides trap holes by themselves. A host's atom between the sites, with an empty site beside it, has sometimes just swung aside by about 1 Å, with its bonds whole. A small v is a vacancy.", "notes_with_values_in_HSE06_unless_they_name_another_method": ["Some of these results are doubtful; see the notes after them."], "band_gap_eV": {"HSE06": 3.14, "DD-r²SCAN": 3.5, "HISS": 3.68, "r²SCAN": 2.61}, "level_above_valence_band_eV": {"HSE06": 2.04, "DD-r²SCAN": 2.22, "HISS": 2.4, "r²SCAN": 1.7}, "distance_between_the_minima_u½Å": {"HSE06": 0.74, "DD-r²SCAN": 0.76, "HISS": 0.81, "r²SCAN": 0.66}, "longest_move_of_an_atom_Å": {"HSE06": 0.07, "DD-r²SCAN": 0.07, "HISS": 0.08, "r²SCAN": 0.06}, "part_of_each_relaxation_energy_from_ions_beyond_the_cell_eV": 0.09, "states": [{"charge": 0, "net_spin_μB": 1, "structure_in_HSE06": "One F lies 0.30 Å from a 4-fold site of C, with 3 Si at 1.88 to 2.34 Å. A 4-fold site of Si is empty, 2.14 Å from the F.", "relaxation_energy_eV": {"HSE06": 0.35, "DD-r²SCAN": 0.38, "HISS": 0.45, "r²SCAN": 0.27}, "phonon_energy_meV": {"HSE06": 64, "DD-r²SCAN": 66, "HISS": 68, "r²SCAN": 63}, "Huang_Rhys_factor": {"HSE06": 4.8, "DD-r²SCAN": 5.2, "HISS": 6.1, "r²SCAN": 3.7}}, {"charge": -1, "net_spin_μB": 0, "structure_in_HSE06": "One F lies 0.31 Å from a 4-fold site of C, with 3 Si at 1.90 to 2.37 Å. A 4-fold site of Si is empty, 2.14 Å from the F.", "relaxation_energy_eV": {"HSE06": 0.39, "DD-r²SCAN": 0.42, "HISS": 0.47, "r²SCAN": 0.33}, "phonon_energy_meV": {"HSE06": 70, "DD-r²SCAN": 71, "HISS": 72, "r²SCAN": 70}, "Huang_Rhys_factor": {"HSE06": 5.1, "DD-r²SCAN": 5.4, "HISS": 6.1, "r²SCAN": 4.2}}], "electron_capture": {"reaction": "F_C–v_Si(0) + e⁻ → F_C–v_Si(-1)", "centre": "neutral", "energy_released_eV": {"HSE06": 1.11, "DD-r²SCAN": 1.29, "HISS": 1.28, "r²SCAN": 0.91}, "Marcus's_barrier_eV": {"HSE06": 0.36, "DD-r²SCAN": 0.49, "HISS": 0.36, "r²SCAN": 0.3}, "emitted_light_eV": {"HSE06": 0.71, "DD-r²SCAN": 0.87, "HISS": 0.8, "r²SCAN": 0.58}, "its_width_at_0_K_eV": {"HSE06": 0.42, "DD-r²SCAN": 0.43, "HISS": 0.46, "r²SCAN": 0.39}, "absorbed_light_that_frees_the_carrier_eV": {"HSE06": 1.46, "DD-r²SCAN": 1.67, "HISS": 1.73, "r²SCAN": 1.18}, "direct_multiphonon_cross_section_at_300_K_cm²": {"HSE06": 4.5e-19, "DD-r²SCAN": 9.8e-20, "HISS": 2.8e-19, "r²SCAN": 1.2e-18}, "its_range_among_the_hybrids_in_decades": 0.7, "in_HSE06": {"coupling_eV_per_u½Å": 0.014, "coupling_taken_at": "F_C–v_Si(0)", "Sommerfeld_factor_at_300_K": 1.0, "coefficient_at_300_K_cm³_per_s": 8.9e-12, "cross_section_cm²": {"150 K": 4.4e-19, "450 K": 6.5e-19}, "its_activation_energy_near_300_K_eV": 0.01}}, "hole_capture": {"reaction": "F_C–v_Si(-1) + h⁺ → F_C–v_Si(0)", "centre": "attractive", "energy_released_eV": {"HSE06": 2.04, "DD-r²SCAN": 2.22, "HISS": 2.4, "r²SCAN": 1.7}, "barrier_rests_on_an_extended_curve_in": "HSE06, DD-r²SCAN and HISS", "barrier_on_the_curves_eV": {"HSE06": "2.1 to over 2.5, by where the extension begins", "DD-r²SCAN": "over 2.5", "r²SCAN": "not found, as too few points count"}, "Marcus's_barrier_eV": {"HSE06": 1.86, "DD-r²SCAN": 2.05, "HISS": 2.02, "r²SCAN": 1.61}, "emitted_light_eV": {"HSE06": 1.69, "DD-r²SCAN": 1.83, "HISS": 1.95, "r²SCAN": 1.43}, "its_width_at_0_K_eV": {"DD-r²SCAN": 0.39, "HISS": 0.44, "r²SCAN": 0.31}, "absorbed_light_that_frees_the_carrier_eV": {"HSE06": 2.43, "DD-r²SCAN": 2.64, "HISS": 2.88, "r²SCAN": 2.03}, "doubts_on_the_cross_section": "An attractive centre often captures much faster through its hydrogen-like states.", "direct_multiphonon_cross_section_at_300_K_cm²": {"DD-r²SCAN": 4.5e-24, "HISS": 7.5e-24}, "its_range_among_the_hybrids_in_decades": 0.2, "in_HSE06": {"coupling_eV_per_u½Å": 0.054, "coupling_taken_at": "F_C–v_Si(0)", "Sommerfeld_factor_at_300_K": 13.0}}, "agreement_between_methods": {"the_level_lies": {"in the gap's upper half": "HSE06, DD-r²SCAN, HISS and r²SCAN"}, "the_lower_barrier_on_the_curves_is": {"the electron's": "DD-r²SCAN and HISS"}, "the_electron's_capture_is": {"inverted": "HSE06, DD-r²SCAN, HISS and r²SCAN"}, "the_hole's_capture_is": {"inverted": "HSE06, DD-r²SCAN, HISS and r²SCAN"}, "range_of_λ_among_the_hybrids_as_percent_of_its_mean": 22}, "atoms_in_HSE06": {"orbital_that_takes_the_carrier": "By Löwdin's projections at x = 0.5 and one k-point, which can make like atoms differ, it has 55% on C3 (mostly p) and 9% on C2 (mostly p), and 5% on the half of the atoms that is furthest from the defect.", "bonds_and_near_distances_that_change_most_Å_from_0_to_-1": ["Si6–C3 1.836 → 1.771", "C3–Si4 1.828 → 1.770", "Si5–C3 1.836 → 1.785", "Si2–F1 1.945 → 1.903", "Si6–C4 1.895 → 1.928", "C1–C2 3.322 → 3.354", "Si4–C5 1.875 → 1.902", "C3–C1 3.331 → 3.356"], "shortest_distances_between_a_vacancy's_neighbours_Å": ["C–F 3.27 → 3.28 (3.08 in the perfect crystal)", "C–C 3.32 → 3.35 (3.08 in the perfect crystal)", "C–C 3.33 → 3.36 (3.08 in the perfect crystal)", "C–C 3.34 → 3.35 (3.08 in the perfect crystal)", "C–F 3.47 → 3.47 (3.08 in the perfect crystal)", "C–F 3.48 → 3.47 (3.08 in the perfect crystal)"], "columns": "atom | place at x = 0, in Å from the defect's middle | move to x = 1, in Å | moments at x = 0 and 1, in μB | Bader charges likewise", "nearest_atoms": ["F1 | 0.89 0.53 -0.27 | 0.01 -0.02 0.02 | 0.00 0.00 | -0.93 -0.94", "Si1 | 0.66 2.29 0.35 | -0.02 0.00 0.00 | 0.00 0.00 | 2.91 2.90", "Si2 | 2.34 -0.61 0.35 | -0.01 0.01 0.00 | 0.00 0.00 | 2.89 2.90", "C1 | -0.89 -0.51 2.28 | 0.01 -0.01 0.03 | 0.04 0.00 | -2.74 -2.77", "C2 | -0.90 -2.44 -0.42 | 0.01 -0.02 0.00 | 0.06 0.00 | -2.74 -2.78", "C3 | -2.59 0.44 -0.42 | 0.03 0.00 0.00 | 0.53 0.00 | -2.30 -2.78", "Si3 | 0.64 0.35 -2.59 | -0.01 -0.01 -0.01 | 0.00 0.00 | 2.79 2.79", "Si4 | -2.43 2.12 0.30 | -0.02 -0.05 -0.04 | 0.05 0.00 | 2.88 2.88", "Si5 | -3.96 -0.55 0.28 | 0.04 0.04 -0.03 | 0.04 0.00 | 2.88 2.88", "Si6 | -2.44 0.36 -2.25 | -0.01 0.01 0.06 | 0.05 0.00 | 2.87 2.87", "C4 | -0.90 -0.54 -2.88 | -0.01 0.00 -0.01 | 0.01 0.00 | -2.83 -2.84", "C5 | -2.42 2.14 2.17 | 0.00 0.00 -0.01 | 0.00 0.00 | -2.87 -2.87"]}, "curves_in_HSE06": {"columns": "x | Q in u½Å | the cell's energy in eV above its own minimum, of F_C–v_Si(0) | of F_C–v_Si(-1). Brackets mark a point that the curve leaves out, as one charge's electrons are changing their state there or before it, and a dash one that wasn't obtained.", "points": ["-3.17 | -2.35 | 2.585 | (4.186)", "-2.29 | -1.70 | 1.390 | 2.838", "-1.49 | -1.10 | 0.594 | 1.734", "-0.72 | -0.53 | 0.140 | 0.868", "0.00 | 0.00 | 0.000 | 0.306", "0.25 | 0.19 | 0.017 | 0.174", "0.50 | 0.37 | 0.068 | 0.078", "0.75 | 0.56 | 0.152 | 0.020", "1.00 | 0.74 | (0.262) | 0.000", "1.67 | 1.24 | (0.515) | 0.147", "2.34 | 1.74 | – | 0.611", "3.01 | 2.23 | – | 1.411", "3.69 | 2.74 | – | 2.612"]}, "host_crystal": {"primitive_cell_Å": ["3.0779 0.0000 0.0000", "-1.5390 2.6655 0.0000", "0.0000 0.0000 10.0772"], "supercell_matrix": [[0, 4, 0], [2, -1, -1], [-5, -2, 0]], "nearest_image_Å": 12.3, "means_over_directions_in_r²SCAN": {"optical_permittivity": 6.64, "static_permittivity": 10.0, "mean_longitudinal_optical_phonon_meV": 121}, "masses_of_one_band_and_valley_in_HSE06": {"electron": {"density_of_states": 0.35, "harmonic_mean": 0.34}, "hole": {"density_of_states": 1.6, "harmonic_mean": 0.68}}}, "notes_on_the_results": {"notes_with_values_in_HSE06_unless_they_name_another_method": ["In HSE06 the range of the hole's barrier includes an extension from a point at which two orbitals seem to mix, which tends to be too high.", "In HSE06 the carrier changes its orbital on the defect between the minima. The curves keep to one orbital, so barriers beyond that change are less sure."]}, "run_times": ["HSE06 relaxation and search for lower electronic states in our DFT code, 3 runs (159 atoms): 29 to 33 s each on one H200.", "HSE06 in our DFT code: both charges' relaxations, the points of both curves, and the searches for lower electronic states (159 atoms): 224 s on one H200.", "HSE06 relaxation of the perfect supercell, and band edges in the primitive cell, in our DFT code (160 atoms): 17 s on one H200.", "HSE06 electron–phonon couplings with the band edges in our DFT code (159 atoms): 150 s on one H200.", "DD-r²SCAN in our DFT code: both charges' relaxations, the points of both curves, and the searches for lower electronic states (159 atoms): 348 s on one H200.", "DD-r²SCAN relaxation of the perfect supercell, and band edges in the primitive cell, in our DFT code (160 atoms): 17 s on one H200.", "HISS in our DFT code: both charges' relaxations, the points of both curves, and the searches for lower electronic states (159 atoms): 277 s on one H200.", "HISS relaxation of the perfect supercell, and band edges in the primitive cell, in our DFT code (160 atoms): 24 s on one H200.", "r²SCAN in our DFT code: both charges' relaxations, the points of both curves, and the searches for lower electronic states (159 atoms): 860 s on 32 vCPUs (AMD EPYC).", "r²SCAN relaxation of the perfect supercell, and band edges in the primitive cell, in our DFT code (160 atoms): 28 s on 32 vCPUs (AMD EPYC)."]}